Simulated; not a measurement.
{"formula": "Hg5TeSe4", "space_group": "P3m1", "property": "relaxed structure and formation energy", "method": {"name": "r²SCAN+rVV10", "program": "our DFT code", "known_error": "On compounds with a large volume per atom in our tests, it missed measured formation enthalpies by 0.06 eV per atom and volumes by 1.7% on average. Its competing phases and elements may have used any of our builds. Put on one zero, their energies agreed within 0.13 meV per atom in nine of ten, but about one magnetic run in fifty ended in another state."}, "notes": ["A learned potential took the relaxation's first steps, and DFT finished it. No distortion of lower symmetry was looked for, except any that an order of spins or orbitals brings, so the crystal may be unstable against one.", "The values with spin–orbit coupling rest on a further run, with no atom moved. All the others leave it out. In our tests on six compounds, our DFT code and VASP differed by 0.01 eV per atom on average in the coupling's effect on the formation energy.", "The hull is built from a list of measured and predicted phases of these elements, in the same method. Most of those were relaxed by a learned potential and then loosely by DFT, which in a few left the potential's cell as it was.", "A label such as Hg1 counts that element's sites, in the structure's order.", "Our list of phases has no other structure of this formula, so none was compared."], "caution": "Some of these results are doubtful; see the notes after them.", "structure": {"cell": {"a": 4.396, "c": 36.018}, "sites": [["Hg", "1a", 0, 0, 0], ["Hg", "1a", 0, 0, 0.1952], ["Hg", "1a", 0, 0, 0.3903], ["Hg", "1a", 0, 0, 0.586], ["Hg", "1a", 0, 0, 0.7934], ["Hg", "1b", "1/3", "2/3", 0.0976], ["Hg", "1b", "1/3", "2/3", 0.2927], ["Hg", "1b", "1/3", "2/3", 0.4878], ["Hg", "1b", "1/3", "2/3", 0.6958], ["Hg", "1b", "1/3", "2/3", 0.903], ["Te", "1a", 0, 0, 0.6645], ["Te", "1a", 0, 0, 0.8717], ["Se", "1a", 0, 0, 0.0741], ["Se", "1a", 0, 0, 0.2693], ["Se", "1a", 0, 0, 0.4646], ["Se", "1b", "1/3", "2/3", 0.1717], ["Se", "1b", "1/3", "2/3", 0.367], ["Se", "1b", "1/3", "2/3", 0.5622], ["Se", "1b", "1/3", "2/3", 0.7693], ["Se", "1b", "1/3", "2/3", 0.9764]], "relaxed_in": "r²SCAN+rVV10", "before_relaxation": {"source": "a calculated one from the Alexandria database", "space_group": "P3m1", "cell": {"a": 4.484, "c": 36.691}, "sites": [["Hg", "1a", 0, 0, 0], ["Hg", "1a", 0, 0, 0.1956], ["Hg", "1a", 0, 0, 0.3912], ["Hg", "1a", 0, 0, 0.5871], ["Hg", "1a", 0, 0, 0.7939], ["Hg", "1b", "1/3", "2/3", 0.0978], ["Hg", "1b", "1/3", "2/3", 0.2934], ["Hg", "1b", "1/3", "2/3", 0.4889], ["Hg", "1b", "1/3", "2/3", 0.6962], ["Hg", "1b", "1/3", "2/3", 0.9027], ["Te", "1a", 0, 0, 0.6656], ["Te", "1a", 0, 0, 0.8721], ["Se", "1a", 0, 0, 0.0741], ["Se", "1a", 0, 0, 0.2698], ["Se", "1a", 0, 0, 0.4655], ["Se", "1b", "1/3", "2/3", 0.172], ["Se", "1b", "1/3", "2/3", 0.3677], ["Se", "1b", "1/3", "2/3", 0.5633], ["Se", "1b", "1/3", "2/3", 0.7698], ["Se", "1b", "1/3", "2/3", 0.9763]]}}, "values": {"formation_energy_eV_per_atom": -0.201, "energy_above_hull_meV_per_atom": 34, "cohesive_energy_eV_per_atom": 1.9, "band_gap_eV": 0.0, "states_at_fermi_level_per_eV_per_atom": 0.03, "unenhanced_sommerfeld_coefficient_mJ_per_K2_per_mol_of_atoms": 0.07, "density_g_per_cm3": 7.97, "volume_Å3_per_atom": 30.14, "magnetic_order": "none", "formation_energy_with_spin_orbit_eV_per_atom": -0.214, "band_gap_with_spin_orbit_eV": 0.0, "states_at_fermi_level_with_spin_orbit_per_eV_per_atom": 0.02, "dimensions_of_bonding": 3, "is_polar": true, "nearest_neighbours_Å": {"Hg–Se": 2.65, "Hg–Te": 2.78}, "neighbours": {"Hg1, Hg2, Hg3, Hg6, Hg7 and Hg8": "4 Se at 2.67 to 2.68 Å [HgSe₄ tetrahedron]", "Hg4 and Hg5": "3 Se at 2.68 Å and 1 Te at 2.82 to 2.83 Å [HgSe₃Te tetrahedron]", "Hg9 and Hg10": "1 Se at 2.65 Å and 3 Te at 2.78 Å [HgSeTe₃ tetrahedron, angles 105 to 114°]", "Te1 and Te2": "4 Hg at 2.78 to 2.83 Å", "Se1, Se2, Se3, Se4, Se5, Se6, Se7 and Se8": "4 Hg at 2.65 to 2.68 Å"}, "lowest_mixture_of_other_formulas": [{"formula": "HgSe", "space_group": "P3_221", "share_of_atoms": 0.8, "formation_energy_eV_per_atom": -0.254, "structure_is_from": "the Materials Project"}, {"formula": "HgTe", "space_group": "F-43m", "share_of_atoms": 0.2, "formation_energy_eV_per_atom": -0.161, "structure_is_from": "the Materials Project"}], "energy_above_that_mixture_meV_per_atom": 34}, "notes_on_the_results": {"notes": ["The states at the Fermi level are averaged over about 0.1 eV. Its bands overlap so little that this average may be what gives it most of them, so they and the Sommerfeld coefficient are only rough.", "Through its 0 to 3 Te and 1 to 4 Se, each Hg shares corners with 12 Hg (Hg–Se/Te–Hg 105 to 114°).", "The formation energy is relative to solid Hg, trigonal Te and trigonal Se.", "The HgSe in the mixture lies 24 meV per atom below its usual form, which is in space group F-43m (COD 9000047).", "The relaxed crystal is itself among the listed phases, one from Alexandria.", "No lower state came from starting with parallel spins.", "It has no gap, as the valence and conduction bands overlap, by at least 0.03 eV.", "With spin–orbit coupling it has no gap, as the valence and conduction bands touch. Without it there is none, as they overlap by at least 0.03 eV.", "Its bands, in r²SCAN+rVV10, touch or overlap only slightly, and that functional can close a real gap."]}, "run_times": {"relaxation_and_ground_state": ["The learned potential PET-MAD, first guess at the structure, which DFT may not use (20 atoms): 14 s on 4 vCPUs (AMD EPYC).", "Our DFT code, r²SCAN+rVV10 single point, 5 runs (20 atoms): from 27 s (64 k-points, light settings) to 2.1 min (225 k-points) on 4 vCPUs, summing to 6.6 min.", "Our DFT code, r²SCAN+rVV10 relaxation (20 atoms, 81 k-points, 5 steps): 81 s on 16 vCPUs (Intel Xeon).", "Our DFT code, r²SCAN+rVV10 single point with band energies, 3 runs (20 atoms, 144 k-points): from 22 s (bands at 15 k-points) to 82 s (bands at 71 k-points) on 16 vCPUs (AMD EPYC), summing to 2.5 min.", "Our DFT code, r²SCAN+rVV10 single point with density of states (20 atoms, 49 k-points, 392-point k-mesh for the density of states): 7 s on one H100 GPU.", "Our DFT code, r²SCAN+rVV10+SOC single point with density of states (20 atoms, 49 k-points, 392-point k-mesh for the density of states): 19 s on one H100 GPU.", "Our DFT code, r²SCAN+rVV10+SOC single point with band energies (20 atoms, 49 k-points, bands at 9 k-points): 43 s on 16 vCPUs (AMD EPYC).", "Together these used 1.7 vCPU-hours and 26 s of an H100."]}}